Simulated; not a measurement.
{"formula": "Y6CoAl2", "space_group": "Imm2", "property": "magnetic moments under pressure", "method": {"name": "r²SCAN, from cells of slightly less and more volume with the shape and atoms relaxed, at 0 K", "program": "dft", "known_error": "In our tests of r²SCAN on three strongly magnetic metals, the net moment's fall with pressure was within 12% of the measured one in two of them, but three times too small in YFe₂, and in 29 crystals whose d ln m/d ln V was 1 or more, another meta-GGA found no magnetic order in half, and typically differed by a factor of two in the rest."}, "notes": ["The remaining notes are on the crystal's structure and ground state.", "r²SCAN puts the magnetic metals Cr, Fe and Co too low in energy beside many of their compounds, so one that has been made can seem unstable, most of all where that element is among its competing phases.", "r²SCAN can give a metal moments that are too large, or that the real one lacks, and can choose the wrong order."], "caution": "Some of these results are doubtful; see the notes after them.", "values": {"log_moment_slope_with_log_volume": 0.6, "hydrostatic_bulk_modulus_GPa": 55.1}, "structure": {"cell": {"a": 7.491, "b": 14.73, "c": 8.631}, "sites": [["Y", "2a", 0, 0, 0], ["Y", "2b", 0, 0.5, 0.4561], ["Y", "4c", 0.2323, 0, 0.6262], ["Y", "4d", 0, 0.2119, 0.5457], ["Y", "4d", 0, 0.3076, 0.1009], ["Y", "8e", 0.239, 0.3781, 0.7533], ["Co", "2a", 0, 0, 0.3686], ["Co", "2b", 0, 0.5, 0.9049], ["Al", "8e", 0.1955, 0.1691, 0.8702]], "relaxed_in": "r²SCAN", "starting_structure": "a calculated one from the Alexandria database"}, "ground_state": {"method": "r²SCAN", "program": "dft", "energy_above_hull_meV_per_atom": 40, "magnetic_order": "ferromagnetic"}, "notes_on_the_results": {"notes": ["With 2% less and more volume (steps of 0.02 in ln V), and the shape and atoms relaxed, in the same magnetic order, the pressure changes by +1.14 and −1.07 GPa, which is a bulk modulus of 55.1 GPa. Each 1% of volume changes a by 0.33%, b by 0.34% and c by 0.34%.", "The integral of the spin density's size, which is 0.60 μB per atom, changes by −1.27% when squeezed and by +1.14% when stretched, so d ln m/d ln V is 0.60. The net moment changes by −0.004 and +0.003 μB per formula unit.", "Its elastic constants didn't settle whether the structure is mechanically stable, and these results are for it with its symmetry kept.", "The remaining notes are on the crystal's structure and ground state.", "The crystal's relaxation began in space group P-62m with 9 atoms in the primitive cell, and didn't keep that symmetry."]}, "run_times": {"this_property": ["r²SCAN relaxation in a fixed cell, 6 runs (18 atoms, 240 k-points, spin-polarised): from 87 s (2 steps) to 3.3 min (4 steps) on 16 vCPUs, summing to 13 min."]}}